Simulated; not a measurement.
{"formula": "BiMn(BO3)2", "space_group": "P-1", "property": "magnetic ordering temperature, exchange couplings and magnons", "method": {"name": "r²SCAN+U (U = 1.7 eV on Mn) fit to collinear orders' energies, with a classical Monte Carlo", "program": "The DFT code and UppASD 6.0.2", "known_error": "On oxides and fluorides with a U it was mostly too low, and came within a quarter of the measured ordering temperature for 7 of 9 in our first test but only 1 of 11 in a second, where it gave 0.1 to 2 times the measured one, and it was far too high for a ferromagnetic iodide."}, "notes": ["The couplings are from the energies of collinear orders, with the relaxed crystal held. 21 runs were made, in cells of up to 40 atoms. The k-meshes have 20 to 48 points.", "The Curie–Weiss temperature is much rougher than an ordering temperature, and can have the wrong sign where couplings compete.", "A coupling's neighbours are the number of such pairs that an atom of its first site has, on average.", "With the same couplings, quantum spins S would have mean-field and Curie–Weiss temperatures (S + 1)/S times as large as these classical ones.", "With a U the couplings and magnons may still be too strong. Classical spins order too low, which can hide that in the temperature.", "The values leave out spin–orbit coupling.", "The remaining notes are on the crystal's structure and ground state.", "In our tests on oxides, the gap in r²SCAN with a U missed measured ones by 0.5 eV on average, and was about as often too wide as too narrow.", "r²SCAN+U can choose the wrong magnetic order, or give one to a crystal that really has none.", "With a U, an order of the d orbitals can distort a crystal far more than it really does."], "caution": "Some of these results are doubtful; see the notes after them.", "structure": {"cell": {"a": 4.756, "b": 4.885, "c": 5.881, "alpha": 90.99, "beta": 111.99, "gamma": 117.88}, "sites": [["Bi", "1a", 0, 0, 0], ["Mn", "1g", 0, 0.5, 0.5], ["B", "2i", 0.4861, 0.2521, 0.7189], ["O", "2i", 0.2179, 0.4881, 0.2813], ["O", "2i", 0.22, 0.2963, 0.7231], ["O", "2i", 0.4629, 0.9671, 0.7385]], "relaxed_in": "r²SCAN+U (U = 1.7 eV on Mn)", "starting_structure": "a calculated one from the Alexandria database"}, "values": {"neel_temperature_K": 7.4, "mean_field_temperature_K": 12, "curie_weiss_temperature_K": 3.9, "model_keeps_the_order": true, "magnon_bandwidth_meV": 2.7, "fastest_magnon_speed_km_per_s": 0.56, "mean_spins_with_what_they_induce_μB": {"Mn": 4.0}, "chief_couplings": [{"pair": "Mn–Mn", "distance_Å": 4.76, "neighbours": 2, "spins": "parallel", "J_meV": 0.94}, {"pair": "Mn–Mn", "distance_Å": 4.89, "neighbours": 2, "spins": "opposed", "J_meV": -0.5}, {"pair": "Mn–Mn", "distance_Å": 4.98, "neighbours": 2, "spins": "opposed", "J_meV": -0.09}, {"pair": "Mn–Mn", "distance_Å": 6.02, "neighbours": 2, "spins": "opposed", "J_meV": 0.04}, {"pair": "Mn–Mn", "distance_Å": 7.58, "neighbours": 2, "spins": "parallel", "J_meV": -0.06}, {"pair": "Mn–Mn", "distance_Å": 7.71, "neighbours": 2, "spins": "parallel", "J_meV": 0.15}, {"pair": "Mn–Mn", "distance_Å": 9.02, "neighbours": 2, "spins": "parallel", "J_meV": 0.02}]}, "ground_state": {"method": "r²SCAN+U", "program": "dft", "energy_above_hull_meV_per_atom": 23, "magnetic_order": "antiferromagnetic"}, "notes_on_the_results": {"notes": ["They are fitted to E = −Σ J e·e over pairs of unit vectors, so a positive J favours parallel spins. There are 10 couplings, out to 9.0 Å, which take in those of longer bonds. Of the couplings, 3 are too small to tell from none, and taken as none. The fit has no separate term for 4 bonds within that reach. The fit misses the energies by 0.02 meV per spin, where those energies span 3.0 meV per spin.", "All of one atom's couplings add up to: Mn +3.22 meV. In such a sum each counts as positive where it favours this order. In the model, parallel spins lie 1.1 meV per spin above this order, with the structure held.", "This order isn't quite stable in the model, but cooling it in UppASD finds nothing that is lower by a thousandth of its energy.", "In one direction its order has next to no stiffness, since its layers or chains are hardly coupled or since couplings cancel, and a lone layer or chain of such spins never quite orders. So the Monte Carlo's figure is only an estimate: the temperature at which the order spreads across the finite sample that was simulated, or across one of its layers. Whether and where the real crystal orders would depend on its anisotropy and on quantum fluctuations, which are left out.", "The magnons are from linear spin-wave theory without anisotropy. The long waves' speed in the slowest direction couldn't be settled.", "The remaining notes are on the crystal's structure and ground state.", "The crystal's relaxation began in space group R-3 with 10 atoms in the primitive cell, and didn't keep that symmetry."]}, "run_times": {"this_property": ["r²SCAN+U single point, 21 runs (spin-polarised): from 11 s (40 atoms, 20 k-points) to 30 s (40 atoms, 3×3×3 k-mesh) on 16 vCPUs (AMD EPYC), summing to 6.0 min.", "UppASD, classical Heisenberg Monte Carlo temperature scan with the model's ground state and spin waves (2 spins and 14 couplings per cell, supercells of some thousands of spins): 48 s on 16 vCPUs (AMD EPYC).", "Together these used 1.8 vCPU-hours."]}}